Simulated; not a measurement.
{"formula": "Sc3Ir2Si4", "space_group": "C2/m", "property": "plasma frequency and Fermi velocity", "method": {"name": "r²SCAN", "program": "The DFT code and BoltzTraP2 26.3.1", "known_error": "In our tests on 28 metals, its plasma frequencies missed the measured ones by 13% in the median and were mostly too high, most of all in the magnets Fe and FeSn, at 1.7 and 2.6 times the measured."}, "notes": ["BoltzTraP2 interpolated the bands from 1014 irreducible k-points. The sums over the Fermi surface are at 300 K, without spin–orbit coupling. The plasma frequency is Drude's, unscreened. All electrons are taken to have one mean free path λ, which isn't calculated. Correlations that make electrons heavier are left out."], "caution": "The crystal's structure or ground state is in some doubt; see the notes after the results.", "structure": {"cell": {"a": 10.189, "b": 4.056, "c": 7.648, "beta": 110.06}, "sites": [["Sc", "2a", 0, 0, 0], ["Sc", "4i", 0.3787, 0, 0.304], ["Ir", "4i", 0.3181, 0, 0.6441], ["Si", "4i", 0.0842, 0, 0.4069], ["Si", "4i", 0.2747, 0, 0.9273]], "relaxed_in": "r²SCAN", "starting_structure": "a calculated one from the Alexandria database"}, "values": {"plasma_frequency_eV": 2.82, "rms_fermi_velocity_1e5_m_per_s": 3.26, "resistivity_times_mean_free_path_1e-16_ohm_m2": 21.8, "lowest_plasma_frequency_eV": 1.95, "highest_plasma_frequency_eV": 3.29, "resistivity_times_mean_free_path_along_best_axis_1e-16_ohm_m2": 17.5, "resistivity_times_mean_free_path_along_worst_axis_1e-16_ohm_m2": 41.4}, "ground_state": {"method": "r²SCAN", "program": "dft", "energy_above_hull_meV_per_atom": 47, "magnetic_order": "none"}, "notes_on_the_results": {"notes": ["The plasma frequency is 3.29 eV at 6° from a, 3.02 along b and 1.95 at 6° from the normal to the ab plane, with a root mean square of 2.82. On their own k-mesh, these sums have 0.47 states per eV and atom at the Fermi level.", "The resistivity times λ is 17.5 × 10⁻¹⁶ Ω m² at 6° from a, 17.7 along b and 41.4 at 6° from the normal to the ab plane, with a harmonic mean of 21.8.", "The remaining notes are on the crystal's structure and ground state.", "Another structure of this formula, one built by analogy with a form of Sc₃Ni₂Si₄, in space group Pnma, lies 45 meV per atom below the crystal."]}, "run_times": {"this_property": ["r²SCAN single point with band energies, 5 runs (9 atoms, 288 k-points): from 7 s (bands at 320 k-points) to 18 s (bands at 134 k-points) on 16 vCPUs, summing to 73 s.", "BoltzTraP2, band interpolation and Boltzmann transport, 3 runs (9 atoms, 5 bands): from 3 s (134 irreducible k-points) to 5 s (1,014 irreducible k-points) on 4 vCPUs (Intel Xeon), summing to 11 s.", "Together these used 20 vCPU-minutes."]}}